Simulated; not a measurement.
{"formula": "C9H12N4O", "space_group": "P-1", "property": "refractive index and optical absorption", "method": {"name": "r²SCAN+rVV10 by independent particles, moved to HSE06's gap, without excitons, local fields, phonons or spin–orbit coupling", "program": "dft", "known_error": "In our tests on three crystals of molecules or rare-gas atoms the refractive index was 6 to 9% too high, partly because their relaxed cells are denser than the measured ones."}, "notes": ["Local fields, which are strong in a molecule or a molecular ion, would lower the index most along its bonds, and can halve the birefringence, though they hardly changed a carbonate's.", "The onsets rest on HSE06's gap, which is too narrow in such crystals, and leave out excitons, which lower a real edge and so take back much of that error, or reverse it. In our two tests, that gap lay 0.3 and 0.4 eV above the measured edge of absorption.", "Coordinates of k are in the reciprocal axes of the conventional cell.", "The remaining notes are on the crystal's structure and ground state.", "In a crystal of molecules, the gap in r²SCAN+rVV10 was typically 35 to 45% narrower than by G₀W₀ in our tests."], "values": {"refractive_index_at_long_wavelengths": 1.73, "electronic_permittivity": 2.98, "refractive_index_at_589_nm": 1.76, "refractive_index_at_589_nm_by_polarisation": {"at 19° from c": 1.55, "at 20° from b": 1.82, "nearly perpendicular to the bc plane": 1.9}, "birefringence_at_long_wavelengths": 0.317, "birefringence_at_589_nm": 0.354, "abbe_number": 29, "onset_of_direct_absorption_at_1_per_μm_eV": 4.8, "onset_above_band_gap_eV": 0.06, "onset_of_direct_absorption_at_10_per_μm_eV": 4.87, "direct_absorption_at_589_nm_per_μm": 0, "efficiency_of_an_ideal_solar_cell_0.5_μm_thick_by_direct_absorption_percent": 0.0}, "structure": {"cell": {"a": 7.069, "b": 7.887, "c": 8.611, "alpha": 88.92, "beta": 75.75, "gamma": 72.89}, "sites": [["C", "2i", 0.0115, 0.2268, 0.2114], ["C", "2i", 0.0256, 0.7274, 0.9538], ["C", "2i", 0.0636, 0.0396, 0.6705], ["C", "2i", 0.1087, 0.6741, 0.3718], ["C", "2i", 0.134, 0.8431, 0.3187], ["C", "2i", 0.2506, 0.6281, 0.9399], ["C", "2i", 0.3262, 0.8666, 0.2713], ["C", "2i", 0.3441, 0.775, 0.6867], ["C", "2i", 0.3861, 0.7363, 0.851], ["H", "2i", 0.0204, 0.6507, 0.7159], ["H", "2i", 0.0192, 0.1489, 0.9722], ["H", "2i", 0.0749, 0.3497, -0.0119], ["H", "2i", 0.1636, 0.381, 0.5164], ["H", "2i", 0.1695, 0.1491, 0.2022], ["H", "2i", 0.2773, 0.5991, 0.0586], ["H", "2i", 0.2926, 0.4999, 0.8729], ["H", "2i", 0.3189, 0.1169, 0.668], ["H", "2i", 0.3559, 0.8617, 0.9186], ["H", "2i", 0.3771, 0.6503, 0.6171], ["H", "2i", 0.4379, 0.8514, 0.6176], ["H", "2i", 0.4524, 0.3364, 0.1658], ["O", "2i", 0.2396, 0.5369, 0.3929], ["N", "2i", 0.0951, 0.3078, 0.6014], ["N", "2i", 0.1267, 0.8707, 0.7054], ["N", "2i", 0.2033, 0.1293, 0.6104], ["N", "2i", 0.493, 0.8738, 0.23]], "relaxed_in": "r²SCAN+rVV10", "starting_structure": "a measured one from the Crystallography Open Database"}, "ground_state": {"method": "r²SCAN+rVV10", "program": "dft", "energy_above_hull_meV_per_atom": 203, "magnetic_order": "none"}, "notes_on_the_results": {"notes": ["Every transition is moved up by 0.87 eV, which makes the least direct gap 4.76 eV, as in HSE06. That is also its band gap, to within 0.02 eV.", "The transition across r²SCAN+rVV10's least direct gap, at the zone-boundary point k = (0, 0.5, −0.5), is forbidden or nearly so: its Kane energy 2|p|²/m is under 0.01 eV. The first transition at that point whose mean Kane energy is 1 eV or more lies 0.10 eV higher.", "Some polarisation reaches 1 per μm at 4.78 eV, and at 5.59 eV all of them do, a spread of 0.82 eV. The first polarisation lies at 20° from a and the last at 16° from c, 81° apart.", "Up to 12 eV, the mean ε₂, smoothed by 0.1 eV, has 6 peaks, of which the lowest in energy and the most prominent are 3.2 at 5.4 eV, 3.2 at 5.8 eV, 2.5 at 6.3 eV and 2.4 at 9.0 eV.", "The remaining notes are on the crystal's structure and ground state.", "Its volume ends 6% smaller than in the measured structure from which it began. The calculation leaves out thermal and zero-point expansion."]}, "run_times": {"this_property": ["HSE06 single point with band energies (52 atoms, 12 k-points, bands at 7 k-points): 23 s on 16 vCPUs (Intel Xeon).", "r²SCAN+rVV10 single point with independent-particle optics (52 atoms, 48 k-points, 189 bands, k·p interpolation between the k-points): 31 s on 16 vCPUs (AMD EPYC).", "r²SCAN+rVV10 single point with independent-particle optics (52 atoms, 48 k-points, 1 k-point for the optics, 75 empty bands): 14 s on 16 vCPUs (AMD EPYC).", "Together these used 18 vCPU-minutes."]}}